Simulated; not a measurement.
{"formula": "AcAlH6", "space_group": "R-3m", "property": "orbital make-up of the electronic states", "method": {"name": "r²SCAN, with Löwdin's projections of the states", "program": "our DFT code", "known_error": "In our tests on 61 crystals, our DFT code and VASP agreed within 0.05 eV on a centre and 1 point on a share nine times in ten, but another choice of orbitals often changes a share by 10 to 60% of itself, and typically moves a centre by 0.1 eV, or by 0.3 for an early metal's d and 0.7 for a metal's p."}, "notes": ["Our DFT code projects the states on free atoms' orbitals, made orthogonal by Löwdin's method, and our own script averages over energy, so counts and shares are approximate.", "A shell's centre is the mean energy of the middle 80% of its filled states, over all its element's atoms, and its marks are the means around their 10% and 90% points. Its count includes its share of the bonds, so a formally empty shell has one too.", "Energies are from the valence-band top, and states are counted down to −12 eV, or −17 for Ac 6d and Al 3p. A shell may have gaps between its marks, so its centre is a mean and needn't be a level. Weight in a distant band can pull a mark far out, and the centre too.", "The shares of the highest filled and the lowest empty state are means over any states that are degenerate with them. Those within 0.3 eV can differ, since a flatter band nearby can outweigh that state.", "The rest of the states lies in shells that aren't named, such as most elements' outer s, or in no orbital, as between the atoms. At the lowest empty state it is so large that the named shells are a poor description. Most metals' empty p shells aren't projected on, so their neighbours' counts and shares take in part of that weight.", "The d shell of Ac is wide enough to take in part of the neighbours' states, so its weight in the filled states can be too high.", "The f shell of Ac is empty in the free atom, so its count is mixed in from other states, and its weight in the filled states depends much on the projection.", "The values leave out spin–orbit coupling.", "The remaining notes are on the crystal's structure and ground state.", "The gap in r²SCAN is typically 20 to 30% too narrow, by our tests."], "structure": {"cell": {"a": 6.71, "c": 6.504}, "sites": [["Ac", "3a", 0, 0, 0], ["Al", "3b", 0, 0, 0.5], ["H", "18h", 0.1154, 0.8846, 0.6676]], "relaxed_in": "r²SCAN", "starting_structure": "a calculated one, made by putting other elements into a structure from the Materials Project or the Crystallography Open Database and relaxing it with the learned potential PET-OMat"}, "values": {"filled_shells": {"Ac 6d": {"electrons_per_atom": 1.8, "centre_eV": -2.6, "lower_mark_eV": -5.7, "upper_mark_eV": -0.7}, "Ac 5f": {"electrons_per_atom": 0.5, "centre_eV": -1.69, "lower_mark_eV": -4.4, "upper_mark_eV": -0.5}, "Al 3p": {"electrons_per_atom": 1.8, "centre_eV": -2.99, "lower_mark_eV": -6.3, "upper_mark_eV": -1.9}, "H 1s": {"electrons_per_atom": 1.1, "centre_eV": -2.33, "lower_mark_eV": -5.6, "upper_mark_eV": -0.6}}, "shares_within_0.3_eV_of_the_valence_band_top_percent": {"H 1s": 80, "Ac 5f": 10, "Ac 6d": 6, "Al 3p": 1, "the rest": 3}, "shares_within_0.3_eV_of_the_conduction_band_bottom_percent": {"Ac 6d": 60, "H 1s": 2, "Ac 5f": 1, "Al 3p": 1, "the rest": 36}, "shares_of_the_highest_filled_state_percent": {"H 1s": 84, "Ac 5f": 12, "the rest": 4}, "shares_of_the_lowest_empty_state_percent": {"Ac 6d": 57, "H 1s": 2, "the rest": 41}}, "ground_state": {"method": "r²SCAN", "program": "our DFT code", "energy_above_hull_meV_per_atom": 0, "magnetic_order": "none"}, "repeats": [{"of": "the analysis of the shells", "report": ["Our own script projected VASP's r²SCAN states of our DFT code's structure on free atoms' orbitals, made orthogonal by Löwdin's method, so counts and shares are approximate.", "Filled states per atom, of the shells that this analysis covers, with their centre, and in brackets their mean energies around the 10% and the 90% mark: Ac 6d, 1.8 electrons at −2.60 eV (−5.71 to −0.70); Ac 5f, 0.5 electrons at −1.66 eV (−4.25 to −0.45); Al 3p, 1.7 electrons at −2.98 eV (−6.27 to −1.92); H 1s, 1.1 electrons at −2.33 eV (−5.59 to −0.56).", "Energies are from the valence-band top, and states are counted down to −12 eV, or −17 for Ac 6d and Al 3p. A shell may have gaps between its marks, and a little weight in a distant band can pull either one far out. The d shell of Ac is wide enough to take in part of its neighbours' states, so its count can be too high. The f shell of Ac is empty in the free atom, so what is counted in it is mixed in from other states, and depends much on the projection."]}, {"of": "the analysis of the band edges", "report": ["Our own script projected VASP's r²SCAN states of our DFT code's structure on free atoms' orbitals, made orthogonal by Löwdin's method, so counts and shares are approximate.", "States within 0.3 eV of the valence-band top: 79% H 1s, 10% Ac 5f, 6% Ac 6d, 1% Al 3p and 3% in other orbitals. The highest filled state itself is 83% H 1s, 13% Ac 5f and 4% in other orbitals. The d shell of Ac is wide enough to take in part of its neighbours' states, so its share can be too high. The f shell of Ac is empty in the free atom, so its share depends much on the projection.", "States within 0.3 eV of the conduction-band bottom: 59% Ac 6d, 3% H 1s, 1% Ac 5f, 1% Al 3p and 36% in other orbitals. The lowest empty state itself is 57% Ac 6d, 2% H 1s and 41% in other orbitals.", "The analysis covers only Ac 6d, Ac 5f, Al 3p and H 1s, so any other shell, such as the s of Ac, counts among the other orbitals, however large its part."]}], "run_times": {"this_property": ["Our DFT code, r²SCAN single point with density of states (8 atoms, 6×6×6 k-mesh, 13×13×13 k-mesh for the density of states): 3 s on 16 vCPUs (AMD EPYC)."]}}